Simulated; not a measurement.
{"formula": "YPt2In", "space_group": "P6_3/mmc", "property": "Bader charges", "method": {"name": "r²SCAN, with Bader's analysis of the density", "program": "our DFT code", "known_error": "In our tests on over 100 crystals, our DFT code's and VASP's mean charges of an element differed by 0.01 e in the median, and by about 0.3 e at most, in perchlorates, where our DFT code's match a calculation with all the electrons."}, "notes": ["A Bader charge is not an oxidation state: in a salt it's usually smaller, and in an alloy it also counts how the atoms share the space.", "Our own script averages the atoms' charges, and gives any maximum of the density on a bond between two like atoms of a non-metal or metalloid to those atoms.", "Electrons between the atoms, as in an electride, count as an atom's unless the density has a maximum there.", "The values leave out spin–orbit coupling."], "structure": {"cell": {"a": 4.548, "c": 9.013}, "sites": [["Y", "2c", "1/3", "2/3", 0.25], ["Pt", "4f", "1/3", "2/3", 0.591], ["In", "2a", 0, 0, 0]], "relaxed_in": "r²SCAN", "starting_structure": "a calculated one from the Materials Project"}, "values": {"mean_charges_e": {"Y": 1.83, "Pt": -1.23, "In": 0.63}, "mean_basin_volumes_Å3": {"Y": 14.6, "Pt": 24.0, "In": 18.1}}, "ground_state": {"method": "r²SCAN", "program": "our DFT code", "energy_above_hull_meV_per_atom": 0, "magnetic_order": "none"}, "run_times": {"this_property": ["Our DFT code, r²SCAN single point with Bader charges (8 atoms, 726 k-points): 15 s on 4 vCPUs (AMD EPYC)."]}}